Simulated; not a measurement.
{"formula": "W3Mo", "space_group": "R-3m", "property": "orbital make-up of the electronic states", "method": {"name": "r²SCAN, with Löwdin's projections of the states", "program": "our DFT code", "known_error": "In our tests on 61 crystals, our DFT code and VASP agreed within 0.05 eV on a centre and 1 point on a share nine times in ten, but another choice of orbitals often changes a share by 10 to 60% of itself, and typically moves a centre by 0.1 eV, or by 0.3 for an early metal's d and 0.7 for a metal's p."}, "notes": ["Our DFT code projects the states on free atoms' orbitals, made orthogonal by Löwdin's method, and our own script averages over energy, so counts and shares are approximate.", "A shell's centre is the mean energy of the middle 80% of its filled states, over all its element's atoms, and its marks are the means around their 10% and 90% points. Its count includes its share of the bonds, so a formally empty shell has one too.", "Energies are from the Fermi level, and states are counted down to −17 eV. A shell may have gaps between its marks, so its centre is a mean and needn't be a level. Weight in a distant band can pull a mark far out, and the centre too.", "Densities of states are of both spins, and are converged to about 5%, except beside narrow peaks and in dips. Those at the Fermi level are averaged over about 0.1 eV, so beside a steep edge they take in its tail.", "The rest of the states lies in shells that aren't named, such as most elements' outer s, or in no orbital, as between the atoms. Most metals' empty p shells aren't projected on, so their neighbours' counts and shares take in part of that weight.", "These states are calculated without spin–orbit coupling, which would split W 5d."], "values": {"filled_shells": {"W 5d": {"electrons_per_atom": 4.9, "centre_eV": -3.21, "lower_mark_eV": -5.4, "upper_mark_eV": -1.3}, "Mo 4d": {"electrons_per_atom": 5.2, "centre_eV": -3.15, "lower_mark_eV": -5.3, "upper_mark_eV": -1.3}}, "states_at_the_fermi_level_per_eV_per_atom": 0.42, "mean_states_per_eV_per_atom_in_ranges_from_the_fermi_level": {"−1.5 to 0 eV": 0.46, "−0.3 to 0 eV": 0.39, "0 to 0.3 eV": 0.52, "0 to 1.5 eV": 0.74}, "shares_at_the_fermi_level_percent": {"W 5d": 61, "Mo 4d": 25, "the rest": 14}, "states_at_the_fermi_level_per_eV_per_atom_of_its_element": {"W 5d": 0.34, "Mo 4d": 0.42}}, "structure": {"cell": {"a": 8.95, "c": 2.741}, "sites": [["W", "9d", 0.5, 0, 0.5], ["Mo", "3b", 0, 0, 0.5]], "relaxed_in": "r²SCAN", "starting_structure": "a calculated one from the Alexandria database"}, "ground_state": {"method": "r²SCAN", "program": "our DFT code", "energy_above_hull_meV_per_atom": 3, "magnetic_order": "none"}, "notes_on_the_results": {"notes": ["Within 1.5 eV of the Fermi level the density of states, per eV and atom and averaged over about 0.1 eV, is highest (1.06) at the upper end of that range. Within 1.5 eV of the Fermi level it is lowest (0.33) at −0.65 eV."]}, "run_times": {"this_property": ["Our DFT code, r²SCAN single point with density of states (4 atoms, 14×14×14 k-mesh, 25×25×25 k-mesh for the density of states): 13 s on 16 vCPUs (AMD EPYC)."]}}